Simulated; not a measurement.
{"material": "amorphous Sm₀.₉Nb₀.₁O₁.₁₆N₀.₂₉ on GaN", "family": "amorphous insulators on GaN and silicon carbide", "design": {"channel": "GaN", "host": "Sm", "guest": "Nb", "share": 0.1, "nitrogen": 0.2}, "what": "one periodic stack of amorphous Sm₀.₉Nb₀.₁O₁.₁₆N₀.₂₉ and GaN(0001), with two interfaces", "formula": "Ga120Nb4Sm38H18N134O55", "method": "Quenched from the melt with the learned potential PET-MAD, and partly relaxed in r²SCAN (our DFT code) with the channel's inner planes held. The barriers use this stack's line-up, HSE06 edges for the channel, and dielectric-dependent PBE0 edges for the vibrating glass. The channel is two mirrored halves, whose backs are capped with hydrogen and face each other across a gap.", "check_against_measurements": {"summary": "Barriers for holes were compared with 18 photoemission values from three groups, mostly of simple oxides on GaN. A change of insulator within one group's values was 0.63 eV off, against 1.03 eV for predicting no change, but among the metal oxides alone it was hardly better than predicting no change. Barriers for electrons failed the same check (1.6 eV off, no better than no change), and oxynitrides, the interface's own dipole and the other properties are unchecked.", "properties": {"barrier for holes": {"bar": "missed, with an error in a change of 0.63 eV, where 0.5 was allowed and predicting no change gives 1.03", "least_change_taken_as_resolved": "0.65 eV"}}, "failed": {"barrier for electrons": "an error in a change of 1.63 eV, against a bar of 0.50 and 1.60 for predicting no change"}}, "known_limit": "Against 12 measured cases on GaN and SiC, ten of this method's conduction edges were within about 0.8 eV, as often high as low. MgO's was about 3 eV too low, and that of an oxide of Al and Ti 1.5 eV too high. So a change in the barrier for electrons between insulators was no better than predicting none. Where our DFT code holds a lanthanide's 4f shell in the core, it uses pslibrary's PAW files with an added f projector. That projector was set by agreement with VASP, so a repeat in VASP isn't wholly independent.", "caveats": ["The learned potential treated Sm as Y. DFT has Sm with its 4f shell in the core, so the edges leave out any 4f levels.", "By our own rule, a cell is partly crystallised if its cations' strongest Bragg peak is over half a perfect crystal's. Glassy ones have 0.15 to 0.4 of it, and some lie between.", "The hybrid's gaps of these glasses can miss those of real films by about 2 eV either way. Silica's is 9.9 eV against a measured 8.9 (Afanas'ev and Stesmans, 2000), and MgO's barriers on GaN are 2.3 eV for holes and 0.1 for electrons, against a measured 1.2 and 2.8 (Supardan and colleagues, 2019)."], "quench_ps": 13.8, "partly_crystallised": false, "strongest_bragg_peak_of_the_cations": 0.217, "barriers_ev": {"electrons": 1.317, "holes": -0.62}, "r2scan_gap_at_one_k_point_ev": 1.569, "largest_force_left_ev_angstrom": 0.257, "structure_from_learned_potential": {"lattice_angstrom": [[9.567, 5.524, 0.0], [-9.567, 5.524, 0.0], [0.0, 0.0, 47.92]], "sites_fractional": [["Ga", 0.0035, 0.5052, 0.5843], ["Ga", 0.1711, 0.8411, 0.5862], ["Ga", 0.004, 0.0044, 0.5877], ["Ga", 0.1679, 0.341, 0.5873], ["Ga", 0.3341, 0.6695, 0.5765], ["Ga", 0.3346, 0.1698, 0.5882], ["Ga", 0.5042, 0.5003, 0.5869], ["Ga", 0.6703, 0.8343, 0.5841], ["Ga", 0.4949, 0.001, 0.5853], ["Ga", 0.6679, 0.3323, 0.5865], ["Ga", 0.8359, 0.6671, 0.5865], ["Ga", 0.8301, 0.1651, 0.5856], ["N", 0.1693, 0.6733, 0.5708], ["N", 0.3333, 0.0053, 0.5718], ["N", 0.1681, 0.173, 0.5738], ["N", 0.3368, 0.5023, 0.5723], ["N", 0.5035, 0.8364, 0.5717], ["N", 0.5, 0.3332, 0.5727], ["N", 0.669, 0.6673, 0.5721], ["N", 0.8362, 0.0019, 0.5722], ["N", 0.6642, 0.1648, 0.5721], ["N", 0.8352, 0.5019, 0.572], ["N", 0.0013, 0.8359, 0.5728], ["N", 0.9992, 0.3342, 0.5726], ["Ga", 0.1646, 0.6678, 0.5299], ["Ga", 0.333, 0.0012, 0.5315], ["Ga", 0.1671, 0.167, 0.5325], ["Ga", 0.3339, 0.4974, 0.5306], ["Ga", 0.5029, 0.8363, 0.5301], ["Ga", 0.4996, 0.3323, 0.5321], ["Ga", 0.6672, 0.6661, 0.5314], ["Ga", 0.835, 0.0009, 0.5315], ["Ga", 0.6667, 0.1672, 0.5315], ["Ga", 0.8326, 0.5001, 0.5314], ["Ga", 0.9997, 0.8338, 0.532], ["Ga", 0.9999, 0.3328, 0.5316], ["N", 0.0, 0.5, 0.518], ["N", 0.1667, 0.8333, 0.518], ["N", 0.0, 0.0, 0.518], ["N", 0.1667, 0.3333, 0.518], ["N", 0.3333, 0.6667, 0.518], ["N", 0.3333, 0.1667, 0.518], ["N", 0.5, 0.5, 0.518], ["N", 0.6667, 0.8333, 0.518], ["N", 0.5, 0.0, 0.518], ["N", 0.6667, 0.3333, 0.518], ["N", 0.8333, 0.6667, 0.518], ["N", 0.8333, 0.1667, 0.518], ["Ga", 0.0, 0.5, 0.4771], ["Ga", 0.1667, 0.8333, 0.4771], ["Ga", 0.0, 0.0, 0.4771], ["Ga", 0.1667, 0.3333, 0.4771], ["Ga", 0.3333, 0.6667, 0.4771], ["Ga", 0.3333, 0.1667, 0.4771], ["Ga", 0.5, 0.5, 0.4771], ["Ga", 0.6667, 0.8333, 0.4771], ["Ga", 0.5, 0.0, 0.4771], ["Ga", 0.6667, 0.3333, 0.4771], ["Ga", 0.8333, 0.6667, 0.4771], ["Ga", 0.8333, 0.1667, 0.4771], ["N", 0.1667, 0.6667, 0.4638], ["N", 0.3333, 1.0, 0.4638], ["N", 0.1667, 0.1667, 0.4638], ["N", 0.3333, 0.5, 0.4638], ["N", 0.5, 0.8333, 0.4638], ["N", 0.5, 0.3333, 0.4638], ["N", 0.6667, 0.6667, 0.4638], ["N", 0.8333, 1.0, 0.4638], ["N", 0.6667, 0.1667, 0.4638], ["N", 0.8333, 0.5, 0.4638], ["N", 0.0, 0.8333, 0.4638], ["N", 1.0, 0.3333, 0.4638], ["Ga", 0.1667, 0.6667, 0.4229], ["Ga", 0.3333, 1.0, 0.4229], ["Ga", 0.1667, 0.1667, 0.4229], ["Ga", 0.3333, 0.5, 0.4229], ["Ga", 0.5, 0.8333, 0.4229], ["Ga", 0.5, 0.3333, 0.4229], ["Ga", 0.6667, 0.6667, 0.4229], ["Ga", 0.8333, 1.0, 0.4229], ["Ga", 0.6667, 0.1667, 0.4229], ["Ga", 0.8333, 0.5, 0.4229], ["Ga", 0.0, 0.8333, 0.4229], ["Ga", 1.0, 0.3333, 0.4229], ["N", 0.0, 0.5, 0.4096], ["N", 0.1667, 0.8333, 0.4096], ["N", 0.0, 0.0, 0.4096], ["N", 0.1667, 0.3333, 0.4096], ["N", 0.3333, 0.6667, 0.4096], ["N", 0.3333, 0.1667, 0.4096], ["N", 0.5, 0.5, 0.4096], ["N", 0.6667, 0.8333, 0.4096], ["N", 0.5, 0.0, 0.4096], ["N", 0.6667, 0.3333, 0.4096], ["N", 0.8333, 0.6667, 0.4096], ["N", 0.8333, 0.1667, 0.4096], ["Ga", 0.0, 0.5, 0.3687], ["Ga", 0.1667, 0.8333, 0.3687], ["Ga", 0.0, 0.0, 0.3687], ["Ga", 0.1667, 0.3333, 0.3687], ["Ga", 0.3333, 0.6667, 0.3687], ["Ga", 0.3333, 0.1667, 0.3687], ["Ga", 0.5, 0.5, 0.3687], ["Ga", 0.6667, 0.8333, 0.3687], ["Ga", 0.5, 0.0, 0.3687], ["Ga", 0.6667, 0.3333, 0.3687], ["Ga", 0.8333, 0.6667, 0.3687], ["Ga", 0.8333, 0.1667, 0.3687], ["N", 0.1667, 0.6667, 0.3554], ["N", 0.3333, 1.0, 0.3554], ["N", 0.1667, 0.1667, 0.3554], ["N", 0.3333, 0.5, 0.3554], ["N", 0.5, 0.8333, 0.3554], ["N", 0.5, 0.3333, 0.3554], ["N", 0.6667, 0.6667, 0.3554], ["N", 0.8333, 1.0, 0.3554], ["N", 0.6667, 0.1667, 0.3554], ["N", 0.8333, 0.5, 0.3554], ["N", 0.0, 0.8333, 0.3554], ["N", 1.0, 0.3333, 0.3554], ["H", 0.3333, 1.0, 0.3341], ["H", 0.1667, 0.1667, 0.3341], ["H", 0.3333, 0.5, 0.3341], ["H", 0.5, 0.8333, 0.3341], ["H", 0.6667, 0.6667, 0.3341], ["H", 0.6667, 0.1667, 0.3341], ["H", 0.8333, 0.5, 0.3341], ["H", 0.0, 0.8333, 0.3341], ["H", 1.0, 0.3333, 0.3341], ["Ga", 0.0005, 0.5054, 0.005], ["Ga", 0.1624, 0.8217, 0.9969], ["Ga", 0.022, 0.0071, 0.9953], ["Ga", 0.1619, 0.3376, 0.996], ["Ga", 0.3338, 0.664, 0.0081], ["Ga", 0.343, 0.1653, 0.9967], ["Ga", 0.4988, 0.4963, 0.9996], ["Ga", 0.6733, 0.835, 0.0069], ["Ga", 0.4931, 0.9923, 0.0007], ["Ga", 0.6843, 0.3492, 0.9979], ["Ga", 0.8362, 0.6747, 0.0004], ["Ga", 0.8318, 0.1671, 0.9976], ["N", 0.1698, 0.6653, 0.0161], ["N", 0.3267, 0.9917, 0.0127], ["N", 0.1787, 0.1784, 0.0113], ["N", 0.3321, 0.4964, 0.0133], ["N", 0.5029, 0.8313, 0.0148], ["N", 0.5088, 0.3349, 0.0122], ["N", 0.6634, 0.6642, 0.0143], ["N", 0.8425, 0.0039, 0.011], ["N", 0.6641, 0.1657, 0.0115], ["N", 0.8393, 0.5121, 0.0154], ["N", 0.0054, 0.8379, 0.0129], ["N", 0.9949, 0.3327, 0.0134], ["Ga", 0.1658, 0.6679, 0.0563], ["Ga", 0.3312, 0.9992, 0.0534], ["Ga", 0.169, 0.1682, 0.0524], ["Ga", 0.3327, 0.4964, 0.0547], ["Ga", 0.5009, 0.835, 0.0562], ["Ga", 0.5007, 0.332, 0.0532], ["Ga", 0.6662, 0.6643, 0.0551], ["Ga", 0.8382, 0.0035, 0.0538], ["Ga", 0.6668, 0.1675, 0.0531], ["Ga", 0.8326, 0.5009, 0.0554], ["Ga", 0.0014, 0.8348, 0.0533], ["Ga", 0.9999, 0.3323, 0.0543], ["N", 0.0, 0.5, 0.0676], ["N", 0.1667, 0.8333, 0.0676], ["N", 0.0, 0.0, 0.0676], ["N", 0.1667, 0.3333, 0.0676], ["N", 0.3333, 0.6667, 0.0676], ["N", 0.3333, 0.1667, 0.0676], ["N", 0.5, 0.5, 0.0676], ["N", 0.6667, 0.8333, 0.0676], ["N", 0.5, 0.0, 0.0676], ["N", 0.6667, 0.3333, 0.0676], ["N", 0.8333, 0.6667, 0.0676], ["N", 0.8333, 0.1667, 0.0676], ["Ga", 0.0, 0.5, 0.1084], ["Ga", 0.1667, 0.8333, 0.1084], ["Ga", 0.0, 0.0, 0.1084], ["Ga", 0.1667, 0.3333, 0.1084], ["Ga", 0.3333, 0.6667, 0.1084], ["Ga", 0.3333, 0.1667, 0.1084], ["Ga", 0.5, 0.5, 0.1084], ["Ga", 0.6667, 0.8333, 0.1084], ["Ga", 0.5, 0.0, 0.1084], ["Ga", 0.6667, 0.3333, 0.1084], ["Ga", 0.8333, 0.6667, 0.1084], ["Ga", 0.8333, 0.1667, 0.1084], ["N", 0.1667, 0.6667, 0.1218], ["N", 0.3333, 1.0, 0.1218], ["N", 0.1667, 0.1667, 0.1218], ["N", 0.3333, 0.5, 0.1218], ["N", 0.5, 0.8333, 0.1218], ["N", 0.5, 0.3333, 0.1218], ["N", 0.6667, 0.6667, 0.1218], ["N", 0.8333, 1.0, 0.1218], ["N", 0.6667, 0.1667, 0.1218], ["N", 0.8333, 0.5, 0.1218], ["N", 0.0, 0.8333, 0.1218], ["N", 1.0, 0.3333, 0.1218], ["Ga", 0.1667, 0.6667, 0.1626], ["Ga", 0.3333, 1.0, 0.1626], ["Ga", 0.1667, 0.1667, 0.1626], ["Ga", 0.3333, 0.5, 0.1626], ["Ga", 0.5, 0.8333, 0.1626], ["Ga", 0.5, 0.3333, 0.1626], ["Ga", 0.6667, 0.6667, 0.1626], ["Ga", 0.8333, 1.0, 0.1626], ["Ga", 0.6667, 0.1667, 0.1626], ["Ga", 0.8333, 0.5, 0.1626], ["Ga", 0.0, 0.8333, 0.1626], ["Ga", 1.0, 0.3333, 0.1626], ["N", 0.0, 0.5, 0.176], ["N", 0.1667, 0.8333, 0.176], ["N", 0.0, 0.0, 0.176], ["N", 0.1667, 0.3333, 0.176], ["N", 0.3333, 0.6667, 0.176], ["N", 0.3333, 0.1667, 0.176], ["N", 0.5, 0.5, 0.176], ["N", 0.6667, 0.8333, 0.176], ["N", 0.5, 0.0, 0.176], ["N", 0.6667, 0.3333, 0.176], ["N", 0.8333, 0.6667, 0.176], ["N", 0.8333, 0.1667, 0.176], ["Ga", 0.0, 0.5, 0.2168], ["Ga", 0.1667, 0.8333, 0.2168], ["Ga", 0.0, 0.0, 0.2168], ["Ga", 0.1667, 0.3333, 0.2168], ["Ga", 0.3333, 0.6667, 0.2168], ["Ga", 0.3333, 0.1667, 0.2168], ["Ga", 0.5, 0.5, 0.2168], ["Ga", 0.6667, 0.8333, 0.2168], ["Ga", 0.5, 0.0, 0.2168], ["Ga", 0.6667, 0.3333, 0.2168], ["Ga", 0.8333, 0.6667, 0.2168], ["Ga", 0.8333, 0.1667, 0.2168], ["N", 0.1667, 0.6667, 0.2302], ["N", 0.3333, 1.0, 0.2302], ["N", 0.1667, 0.1667, 0.2302], ["N", 0.3333, 0.5, 0.2302], ["N", 0.5, 0.8333, 0.2302], ["N", 0.5, 0.3333, 0.2302], ["N", 0.6667, 0.6667, 0.2302], ["N", 0.8333, 1.0, 0.2302], ["N", 0.6667, 0.1667, 0.2302], ["N", 0.8333, 0.5, 0.2302], ["N", 0.0, 0.8333, 0.2302], ["N", 1.0, 0.3333, 0.2302], ["H", 0.3333, 1.0, 0.2514], ["H", 0.1667, 0.1667, 0.2514], ["H", 0.3333, 0.5, 0.2514], ["H", 0.5, 0.8333, 0.2514], ["H", 0.6667, 0.6667, 0.2514], ["H", 0.6667, 0.1667, 0.2514], ["H", 0.8333, 0.5, 0.2514], ["H", 0.0, 0.8333, 0.2514], ["H", 1.0, 0.3333, 0.2514], ["O", 0.2501, 0.5113, 0.8587], ["O", 0.6261, 0.2364, 0.7928], ["Sm", 0.6093, 0.1669, 0.9463], ["O", 0.5409, 0.0756, 0.6785], ["Sm", 0.9976, 0.1468, 0.9349], ["N", 0.8476, 0.6651, 0.9053], ["Sm", 0.54, 0.9351, 0.7126], ["Sm", 0.7241, 0.7361, 0.7194], ["Sm", 0.8108, 0.9253, 0.8294], ["N", 0.8309, 0.6691, 0.6282], ["O", 0.2581, 0.1288, 0.6868], ["Nb", 0.8377, 0.8415, 0.6417], ["O", 0.9566, 0.4493, 0.8225], ["O", 0.3387, 0.429, 0.678], ["N", 0.9947, 0.9963, 0.6279], ["Sm", 0.7557, 0.0738, 0.885], ["Sm", 0.9804, 0.4534, 0.7739], ["O", 0.8318, 0.426, 0.7382], ["O", 0.3805, 0.7604, 0.8048], ["Sm", 0.1892, 0.6155, 0.8275], ["O", 0.6528, 0.1426, 0.8533], ["Sm", 0.0027, 0.8039, 0.7779], ["O", 0.2074, 0.2995, 0.736], ["O", 0.3304, 0.8097, 0.8595], ["O", 0.8116, 0.691, 0.9635], ["O", 0.2004, 0.9173, 0.9083], ["Sm", 0.3279, 0.4739, 0.9322], ["O", 0.8147, 0.157, 0.6242], ["O", 0.9225, 0.4654, 0.6789], ["O", 0.5811, 0.0755, 0.9063], ["Sm", 0.3235, 0.0012, 0.6556], ["Sm", 0.0096, 0.6217, 0.7152], ["O", 0.7446, 0.12, 0.7204], ["N", 0.5707, 0.6243, 0.9028], ["Sm", 0.399, 0.0837, 0.7668], ["O", 0.5348, 0.7957, 0.6765], ["O", 0.5509, 0.3008, 0.9155], ["O", 0.6292, 0.8674, 0.8604], ["O", 0.1772, 0.9789, 0.7555], ["Nb", 0.6549, 0.476, 0.6436], ["O", 0.0392, 0.5303, 0.6217], ["O", 0.1341, 0.6404, 0.7514], ["N", 0.0734, 0.0253, 0.9572], ["N", 0.6805, 0.3457, 0.6256], ["O", 0.6903, 0.9951, 0.8048], ["Sm", 0.6691, 0.5167, 0.9358], ["Sm", 0.1261, 0.2878, 0.8639], ["O", 0.8513, 0.9463, 0.9047], ["Sm", 0.2153, 0.9157, 0.858], ["O", 0.6737, 0.8367, 0.6239], ["Sm", 0.0275, 0.6792, 0.6487], ["Sm", 0.498, 0.9487, 0.828], ["Sm", 0.4316, 0.6908, 0.8779], ["O", 0.8539, 0.829, 0.68], ["O", 0.4872, 0.95, 0.9634], ["Sm", 0.7865, 0.0034, 0.7632], ["Sm", 0.4094, 0.5938, 0.6516], ["O", 0.4016, 0.1556, 0.9608], ["Sm", 0.4207, 0.2522, 0.8248], ["Nb", 0.7542, 0.7485, 0.8894], ["N", 0.1296, 0.7347, 0.9611], ["Sm", 0.1935, 0.2224, 0.6529], ["N", 0.3765, 0.1444, 0.871], ["Sm", 0.3065, 0.1433, 0.9196], ["Sm", 0.4032, 0.3451, 0.7132], ["O", 0.3508, 0.0273, 0.8166], ["Sm", 0.6333, 0.9962, 0.6473], ["Sm", 0.6963, 0.2879, 0.7033], ["O", 0.5229, 0.2397, 0.7323], ["O", 0.217, 0.2464, 0.8282], ["Sm", 0.7959, 0.2246, 0.816], ["O", 0.8846, 0.9011, 0.7894], ["O", 0.2063, 0.2662, 0.9074], ["O", 0.6012, 0.8123, 0.742], ["O", 0.4086, 0.3004, 0.7812], ["N", 0.142, 0.8087, 0.686], ["N", 0.6303, 0.3837, 0.8515], ["Sm", 0.8422, 0.5709, 0.8343], ["O", 0.1787, 0.3787, 0.6257], ["O", 0.18, 0.8436, 0.6241], ["Sm", 0.0013, 0.8149, 0.938], ["O", 0.4679, 0.9668, 0.623], ["O", 0.4847, 0.4912, 0.9614], ["O", 0.8292, 0.1706, 0.9585], ["O", 0.6161, 0.4225, 0.6819], ["Sm", 0.3162, 0.8326, 0.9341], ["Sm", 0.1853, 0.2955, 0.7821], ["N", 0.9455, 0.2344, 0.7735], ["N", 0.5153, 0.5073, 0.6263], ["O", 0.8343, 0.577, 0.7896], ["O", 0.3192, 0.1572, 0.6265], ["O", 0.9361, 0.2733, 0.9046], ["N", 0.1325, 0.3746, 0.9586], ["O", 0.9198, 0.9962, 0.7284], ["O", 0.9195, 0.7404, 0.7341], ["O", 0.3208, 0.6555, 0.9177], ["O", 0.5808, 0.5299, 0.7349], ["Nb", 0.5685, 0.2372, 0.8775], ["O", 0.071, 0.7482, 0.8284], ["Sm", 0.6472, 0.4167, 0.7645], ["Sm", 0.9601, 0.4101, 0.9406], ["Sm", 0.9897, 0.2119, 0.7199], ["N", 0.7637, 0.3902, 0.9607], ["O", 0.2038, 0.4987, 0.7886], ["O", 0.4157, 0.9114, 0.749], ["Sm", 0.3562, 0.7006, 0.7633], ["Sm", 0.0918, 0.9539, 0.7125], ["Sm", 0.9647, 0.3426, 0.6463], ["O", 0.7988, 0.7402, 0.8497], ["O", 0.0173, 0.2262, 0.6755], ["O", 0.9104, 0.1369, 0.8482]]}, "structure_after_r2scan": {"lattice_angstrom": [[9.567, 5.524, 0.0], [-9.567, 5.524, 0.0], [0.0, 0.0, 47.92]], "sites_fractional": [["Ga", 0.0035, 0.509, 0.5841], ["Ga", 0.1696, 0.8401, 0.5861], ["Ga", 0.0007, 0.0018, 0.5863], ["Ga", 0.1655, 0.3417, 0.5865], ["Ga", 0.3331, 0.6699, 0.5768], ["Ga", 0.3327, 0.1699, 0.5873], ["Ga", 0.5026, 0.4996, 0.5865], ["Ga", 0.6676, 0.8333, 0.5839], ["Ga", 0.4952, 0.0007, 0.5858], ["Ga", 0.6674, 0.3322, 0.5874], ["Ga", 0.8338, 0.6667, 0.5852], ["Ga", 0.8278, 0.1634, 0.5839], ["N", 0.1693, 0.6743, 0.5704], ["N", 0.333, 0.0047, 0.5719], ["N", 0.1655, 0.1729, 0.5732], ["N", 0.3358, 0.5026, 0.572], ["N", 0.5024, 0.8364, 0.5715], ["N", 0.5006, 0.3335, 0.5725], ["N", 0.6666, 0.6668, 0.5716], ["N", 0.8335, 0.9996, 0.5713], ["N", 0.6618, 0.1655, 0.5718], ["N", 0.8332, 0.501, 0.5718], ["N", 0.0006, 0.8347, 0.5721], ["N", 0.9974, 0.3362, 0.5723], ["Ga", 0.1647, 0.668, 0.5299], ["Ga", 0.3333, 0.0012, 0.5317], ["Ga", 0.1667, 0.167, 0.5322], ["Ga", 0.334, 0.4978, 0.5306], ["Ga", 0.5028, 0.8364, 0.5303], ["Ga", 0.5001, 0.3325, 0.5321], ["Ga", 0.6668, 0.6661, 0.5313], ["Ga", 0.8344, 0.0003, 0.5311], ["Ga", 0.6657, 0.1673, 0.5315], ["Ga", 0.8322, 0.4997, 0.5315], ["Ga", 0.9998, 0.8336, 0.5317], ["Ga", 0.9997, 0.3334, 0.5316], ["N", 0.0, 0.5, 0.518], ["N", 0.1667, 0.8333, 0.518], ["N", 0.0, 0.0, 0.518], ["N", 0.1667, 0.3333, 0.518], ["N", 0.3333, 0.6667, 0.518], ["N", 0.3333, 0.1667, 0.518], ["N", 0.5, 0.5, 0.518], ["N", 0.6667, 0.8333, 0.518], ["N", 0.5, 0.0, 0.518], ["N", 0.6667, 0.3333, 0.518], ["N", 0.8333, 0.6667, 0.518], ["N", 0.8333, 0.1667, 0.518], ["Ga", 0.0, 0.5, 0.4771], ["Ga", 0.1667, 0.8333, 0.4771], ["Ga", 0.0, 0.0, 0.4771], ["Ga", 0.1667, 0.3333, 0.4771], ["Ga", 0.3333, 0.6667, 0.4771], ["Ga", 0.3333, 0.1667, 0.4771], ["Ga", 0.5, 0.5, 0.4771], ["Ga", 0.6667, 0.8333, 0.4771], ["Ga", 0.5, 0.0, 0.4771], ["Ga", 0.6667, 0.3333, 0.4771], ["Ga", 0.8333, 0.6667, 0.4771], ["Ga", 0.8333, 0.1667, 0.4771], ["N", 0.1667, 0.6667, 0.4638], ["N", 0.3333, 1.0, 0.4638], ["N", 0.1667, 0.1667, 0.4638], ["N", 0.3333, 0.5, 0.4638], ["N", 0.5, 0.8333, 0.4638], ["N", 0.5, 0.3333, 0.4638], ["N", 0.6667, 0.6667, 0.4638], ["N", 0.8333, 1.0, 0.4638], ["N", 0.6667, 0.1667, 0.4638], ["N", 0.8333, 0.5, 0.4638], ["N", 0.0, 0.8333, 0.4638], ["N", 1.0, 0.3333, 0.4638], ["Ga", 0.1667, 0.6667, 0.4229], ["Ga", 0.3333, 1.0, 0.4229], ["Ga", 0.1667, 0.1667, 0.4229], ["Ga", 0.3333, 0.5, 0.4229], ["Ga", 0.5, 0.8333, 0.4229], ["Ga", 0.5, 0.3333, 0.4229], ["Ga", 0.6667, 0.6667, 0.4229], ["Ga", 0.8333, 1.0, 0.4229], ["Ga", 0.6667, 0.1667, 0.4229], ["Ga", 0.8333, 0.5, 0.4229], ["Ga", 0.0, 0.8333, 0.4229], ["Ga", 1.0, 0.3333, 0.4229], ["N", 0.0, 0.5, 0.4096], ["N", 0.1667, 0.8333, 0.4096], ["N", 0.0, 0.0, 0.4096], ["N", 0.1667, 0.3333, 0.4096], ["N", 0.3333, 0.6667, 0.4096], ["N", 0.3333, 0.1667, 0.4096], ["N", 0.5, 0.5, 0.4096], ["N", 0.6667, 0.8333, 0.4096], ["N", 0.5, 0.0, 0.4096], ["N", 0.6667, 0.3333, 0.4096], ["N", 0.8333, 0.6667, 0.4096], ["N", 0.8333, 0.1667, 0.4096], ["Ga", 0.0, 0.5, 0.3687], ["Ga", 0.1667, 0.8333, 0.3687], ["Ga", 0.0, 0.0, 0.3687], ["Ga", 0.1667, 0.3333, 0.3687], ["Ga", 0.3333, 0.6667, 0.3687], ["Ga", 0.3333, 0.1667, 0.3687], ["Ga", 0.5, 0.5, 0.3687], ["Ga", 0.6667, 0.8333, 0.3687], ["Ga", 0.5, 0.0, 0.3687], ["Ga", 0.6667, 0.3333, 0.3687], ["Ga", 0.8333, 0.6667, 0.3687], ["Ga", 0.8333, 0.1667, 0.3687], ["N", 0.1667, 0.6667, 0.3554], ["N", 0.3333, 1.0, 0.3554], ["N", 0.1667, 0.1667, 0.3554], ["N", 0.3333, 0.5, 0.3554], ["N", 0.5, 0.8333, 0.3554], ["N", 0.5, 0.3333, 0.3554], ["N", 0.6667, 0.6667, 0.3554], ["N", 0.8333, 1.0, 0.3554], ["N", 0.6667, 0.1667, 0.3554], ["N", 0.8333, 0.5, 0.3554], ["N", 0.0, 0.8333, 0.3554], ["N", 1.0, 0.3333, 0.3554], ["H", 0.3333, 1.0, 0.3341], ["H", 0.1667, 0.1667, 0.3341], ["H", 0.3333, 0.5, 0.3341], ["H", 0.5, 0.8333, 0.3341], ["H", 0.6667, 0.6667, 0.3341], ["H", 0.6667, 0.1667, 0.3341], ["H", 0.8333, 0.5, 0.3341], ["H", 0.0, 0.8333, 0.3341], ["H", 1.0, 0.3333, 0.3341], ["Ga", 0.9771, 0.4856, 0.999], ["Ga", 0.1602, 0.8136, 0.9956], ["Ga", 0.0274, 0.0078, 0.9963], ["Ga", 0.1614, 0.3415, 0.9972], ["Ga", 0.3278, 0.6609, 0.0069], ["Ga", 0.3443, 0.1643, 0.9978], ["Ga", 0.4997, 0.4955, 0.0], ["Ga", 0.6714, 0.8343, 0.0065], ["Ga", 0.4908, 0.9893, 0.0013], ["Ga", 0.6866, 0.3489, 0.0003], ["Ga", 0.8348, 0.6732, 0.0009], ["Ga", 0.8302, 0.1585, 0.9995], ["N", 0.1577, 0.6523, 0.014], ["N", 0.3239, 0.9877, 0.0127], ["N", 0.1808, 0.1805, 0.012], ["N", 0.3338, 0.4972, 0.0134], ["N", 0.4998, 0.8276, 0.0149], ["N", 0.5098, 0.335, 0.013], ["N", 0.6628, 0.6641, 0.0142], ["N", 0.8434, 0.998, 0.0126], ["N", 0.6628, 0.1635, 0.0121], ["N", 0.8365, 0.5131, 0.0167], ["N", 0.0068, 0.8358, 0.0125], ["N", 0.991, 0.327, 0.0138], ["Ga", 0.1628, 0.6655, 0.0545], ["Ga", 0.3302, 0.9981, 0.0533], ["Ga", 0.169, 0.169, 0.0527], ["Ga", 0.3328, 0.4972, 0.0546], ["Ga", 0.5, 0.8338, 0.056], ["Ga", 0.5011, 0.3325, 0.0536], ["Ga", 0.6664, 0.6645, 0.0549], ["Ga", 0.8379, 0.0023, 0.0541], ["Ga", 0.6665, 0.167, 0.0534], ["Ga", 0.834, 0.5016, 0.0557], ["Ga", 0.0019, 0.8347, 0.0531], ["Ga", 0.9994, 0.3332, 0.0538], ["N", 0.0, 0.5, 0.0676], ["N", 0.1667, 0.8333, 0.0676], ["N", 0.0, 0.0, 0.0676], ["N", 0.1667, 0.3333, 0.0676], ["N", 0.3333, 0.6667, 0.0676], ["N", 0.3333, 0.1667, 0.0676], ["N", 0.5, 0.5, 0.0676], ["N", 0.6667, 0.8333, 0.0676], ["N", 0.5, 0.0, 0.0676], ["N", 0.6667, 0.3333, 0.0676], ["N", 0.8333, 0.6667, 0.0676], ["N", 0.8333, 0.1667, 0.0676], ["Ga", 0.0, 0.5, 0.1084], ["Ga", 0.1667, 0.8333, 0.1084], ["Ga", 0.0, 0.0, 0.1084], ["Ga", 0.1667, 0.3333, 0.1084], ["Ga", 0.3333, 0.6667, 0.1084], ["Ga", 0.3333, 0.1667, 0.1084], ["Ga", 0.5, 0.5, 0.1084], ["Ga", 0.6667, 0.8333, 0.1084], ["Ga", 0.5, 0.0, 0.1084], ["Ga", 0.6667, 0.3333, 0.1084], ["Ga", 0.8333, 0.6667, 0.1084], ["Ga", 0.8333, 0.1667, 0.1084], ["N", 0.1667, 0.6667, 0.1218], ["N", 0.3333, 1.0, 0.1218], ["N", 0.1667, 0.1667, 0.1218], ["N", 0.3333, 0.5, 0.1218], ["N", 0.5, 0.8333, 0.1218], ["N", 0.5, 0.3333, 0.1218], ["N", 0.6667, 0.6667, 0.1218], ["N", 0.8333, 1.0, 0.1218], ["N", 0.6667, 0.1667, 0.1218], ["N", 0.8333, 0.5, 0.1218], ["N", 0.0, 0.8333, 0.1218], ["N", 1.0, 0.3333, 0.1218], ["Ga", 0.1667, 0.6667, 0.1626], ["Ga", 0.3333, 1.0, 0.1626], ["Ga", 0.1667, 0.1667, 0.1626], ["Ga", 0.3333, 0.5, 0.1626], ["Ga", 0.5, 0.8333, 0.1626], ["Ga", 0.5, 0.3333, 0.1626], ["Ga", 0.6667, 0.6667, 0.1626], ["Ga", 0.8333, 1.0, 0.1626], ["Ga", 0.6667, 0.1667, 0.1626], ["Ga", 0.8333, 0.5, 0.1626], ["Ga", 0.0, 0.8333, 0.1626], ["Ga", 1.0, 0.3333, 0.1626], ["N", 0.0, 0.5, 0.176], ["N", 0.1667, 0.8333, 0.176], ["N", 0.0, 0.0, 0.176], ["N", 0.1667, 0.3333, 0.176], ["N", 0.3333, 0.6667, 0.176], ["N", 0.3333, 0.1667, 0.176], ["N", 0.5, 0.5, 0.176], ["N", 0.6667, 0.8333, 0.176], ["N", 0.5, 0.0, 0.176], ["N", 0.6667, 0.3333, 0.176], ["N", 0.8333, 0.6667, 0.176], ["N", 0.8333, 0.1667, 0.176], ["Ga", 0.0, 0.5, 0.2168], ["Ga", 0.1667, 0.8333, 0.2168], ["Ga", 0.0, 0.0, 0.2168], ["Ga", 0.1667, 0.3333, 0.2168], ["Ga", 0.3333, 0.6667, 0.2168], ["Ga", 0.3333, 0.1667, 0.2168], ["Ga", 0.5, 0.5, 0.2168], ["Ga", 0.6667, 0.8333, 0.2168], ["Ga", 0.5, 0.0, 0.2168], ["Ga", 0.6667, 0.3333, 0.2168], ["Ga", 0.8333, 0.6667, 0.2168], ["Ga", 0.8333, 0.1667, 0.2168], ["N", 0.1667, 0.6667, 0.2302], ["N", 0.3333, 1.0, 0.2302], ["N", 0.1667, 0.1667, 0.2302], ["N", 0.3333, 0.5, 0.2302], ["N", 0.5, 0.8333, 0.2302], ["N", 0.5, 0.3333, 0.2302], ["N", 0.6667, 0.6667, 0.2302], ["N", 0.8333, 1.0, 0.2302], ["N", 0.6667, 0.1667, 0.2302], ["N", 0.8333, 0.5, 0.2302], ["N", 0.0, 0.8333, 0.2302], ["N", 1.0, 0.3333, 0.2302], ["H", 0.3333, 1.0, 0.2514], ["H", 0.1667, 0.1667, 0.2514], ["H", 0.3333, 0.5, 0.2514], ["H", 0.5, 0.8333, 0.2514], ["H", 0.6667, 0.6667, 0.2514], ["H", 0.6667, 0.1667, 0.2514], ["H", 0.8333, 0.5, 0.2514], ["H", 0.0, 0.8333, 0.2514], ["H", 1.0, 0.3333, 0.2514], ["O", 0.2589, 0.4971, 0.8589], ["O", 0.5864, 0.2213, 0.7945], ["Sm", 0.6351, 0.1725, 0.9493], ["O", 0.5331, 0.0733, 0.6789], ["Sm", 0.9995, 0.1607, 0.939], ["N", 0.8583, 0.667, 0.9013], ["Sm", 0.4937, 0.9134, 0.7143], ["Sm", 0.7032, 0.727, 0.715], ["Sm", 0.8506, 0.9643, 0.83], ["N", 0.8194, 0.6662, 0.6257], ["O", 0.2511, 0.1294, 0.6852], ["Nb", 0.8313, 0.8352, 0.6407], ["O", 0.9521, 0.4437, 0.825], ["O", 0.3092, 0.4263, 0.6782], ["N", 0.9858, 0.9862, 0.626], ["Sm", 0.7477, 0.0642, 0.8893], ["Sm", 0.9715, 0.4358, 0.7757], ["O", 0.8193, 0.4196, 0.7393], ["O", 0.4051, 0.7141, 0.8094], ["Sm", 0.1854, 0.5983, 0.8281], ["O", 0.6034, 0.0892, 0.8562], ["Sm", 0.987, 0.7942, 0.7804], ["O", 0.1641, 0.2373, 0.7337], ["O", 0.3236, 0.8075, 0.8567], ["O", 0.8151, 0.689, 0.9637], ["O", 0.2018, 0.9257, 0.9074], ["Sm", 0.3376, 0.4825, 0.9317], ["O", 0.8097, 0.1498, 0.6216], ["O", 0.9161, 0.4669, 0.6798], ["O", 0.5534, 0.0521, 0.9092], ["Sm", 0.3269, 0.008, 0.6554], ["Sm", 0.0138, 0.6222, 0.7175], ["O", 0.7037, 0.0992, 0.7218], ["N", 0.5816, 0.6317, 0.9027], ["Sm", 0.3832, 0.0822, 0.7664], ["O", 0.5431, 0.7884, 0.6782], ["O", 0.5716, 0.2994, 0.9163], ["O", 0.6661, 0.8622, 0.8648], ["O", 0.1589, 0.9678, 0.7554], ["Nb", 0.6516, 0.4795, 0.643], ["O", 0.039, 0.5458, 0.6212], ["O", 0.1454, 0.6242, 0.7524], ["N", 0.098, 0.0421, 0.9587], ["N", 0.6875, 0.3486, 0.6268], ["O", 0.695, 0.0053, 0.8084], ["Sm", 0.6774, 0.5233, 0.9334], ["Sm", 0.1147, 0.2776, 0.8672], ["O", 0.8694, 0.9482, 0.9072], ["Sm", 0.2011, 0.9161, 0.8573], ["O", 0.6641, 0.827, 0.6234], ["Sm", 0.0211, 0.6905, 0.6515], ["Sm", 0.4722, 0.9342, 0.8182], ["Sm", 0.4413, 0.6952, 0.8745], ["O", 0.8733, 0.8119, 0.6775], ["O", 0.492, 0.9474, 0.9645], ["Sm", 0.7456, 0.9911, 0.7637], ["Sm", 0.3937, 0.5926, 0.6501], ["O", 0.4272, 0.1685, 0.9638], ["Sm", 0.4099, 0.2486, 0.8256], ["Nb", 0.7657, 0.763, 0.8883], ["N", 0.1371, 0.7385, 0.9585], ["Sm", 0.1706, 0.2121, 0.6511], ["N", 0.3701, 0.1536, 0.8723], ["Sm", 0.3086, 0.1472, 0.924], ["Sm", 0.376, 0.3376, 0.7138], ["O", 0.3226, 0.0218, 0.8157], ["Sm", 0.6429, 0.9975, 0.65], ["Sm", 0.6845, 0.2883, 0.7026], ["O", 0.5059, 0.2369, 0.731], ["O", 0.1522, 0.1716, 0.8305], ["Sm", 0.7568, 0.2321, 0.8237], ["O", 0.8925, 0.9244, 0.7873], ["O", 0.2104, 0.2721, 0.9098], ["O", 0.5717, 0.7915, 0.7395], ["O", 0.383, 0.2945, 0.781], ["N", 0.1645, 0.8165, 0.6885], ["N", 0.6432, 0.3533, 0.8512], ["Sm", 0.8453, 0.5722, 0.8399], ["O", 0.1733, 0.3852, 0.6242], ["O", 0.1776, 0.8444, 0.6237], ["Sm", 0.0056, 0.8263, 0.9372], ["O", 0.4741, 0.965, 0.6233], ["O", 0.4915, 0.4897, 0.9617], ["O", 0.8065, 0.1191, 0.9618], ["O", 0.6206, 0.4529, 0.6819], ["Sm", 0.3351, 0.8487, 0.9308], ["Sm", 0.1397, 0.2361, 0.7817], ["N", 0.9284, 0.2202, 0.7689], ["N", 0.5074, 0.5004, 0.626], ["O", 0.8109, 0.5666, 0.7938], ["O", 0.3151, 0.1624, 0.625], ["O", 0.9373, 0.2844, 0.9069], ["N", 0.1383, 0.3946, 0.96], ["O", 0.8741, 0.9693, 0.7247], ["O", 0.9032, 0.728, 0.7349], ["O", 0.3054, 0.6499, 0.9142], ["O", 0.5476, 0.5276, 0.7378], ["Nb", 0.5555, 0.2139, 0.8791], ["O", 0.0724, 0.7398, 0.8254], ["Sm", 0.6337, 0.4213, 0.7652], ["Sm", 0.0147, 0.4813, 0.9367], ["Sm", 0.9518, 0.1951, 0.7185], ["N", 0.8216, 0.4027, 0.966], ["O", 0.1884, 0.46, 0.7901], ["O", 0.4324, 0.9054, 0.7635], ["Sm", 0.364, 0.6596, 0.7656], ["Sm", 0.0755, 0.9589, 0.7128], ["Sm", 0.946, 0.3464, 0.6442], ["O", 0.8312, 0.7672, 0.8493], ["O", 0.9745, 0.1986, 0.6721], ["O", 0.8909, 0.1609, 0.8524]]}, "definitions": "The barrier for holes is the channel's valence edge less the insulator's, and that for electrons is the insulator's conduction edge less the channel's. By our own rule, the glass's valence edge passes over one filled level for every 20 anions, which in oxides usually puts it 0.2 to 0.7 eV under the highest, and with nitrogen can put it further. Its conduction edge passes over up to as many empty levels that are spread over fewer than ten atoms.", "run_times": ["r²SCAN and HSE06 on the channel's crystal in our DFT code (4 atoms): 11 s on 16 vCPUs (Intel Xeon).", "melt, quench and vibrations of the glass with PET-MAD, 6 runs (98 atoms): 893 to 1,673 s each on 4 vCPUs (Intel Xeon).", "r²SCAN relaxation of the glass in our DFT code, 6 runs (98 atoms): 257 to 866 s each on 16 vCPUs (AMD EPYC, Intel Xeon).", "levels of the glass in our DFT code, once with HSE06 and twice with dielectric-dependent PBE0, 6 runs (98 atoms): 407 to 1,509 s each on 16 vCPUs (Intel Xeon).", "melt and quench of the insulator on the channel with PET-MAD, 10 runs (279 atoms): 781 to 1,547 s each on 16 vCPUs (AMD EPYC, Intel Xeon).", "r²SCAN relaxation of the stack in our DFT code, 10 runs (369 atoms): 558 to 919 s each on 16 vCPUs (AMD EPYC, Intel Xeon)."]}